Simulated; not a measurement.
{"material": "amorphous Al₀.₈Ti₀.₂O₁.₆ on monolayer MoSe₂", "family": "amorphous insulators on monolayer channels", "design": {"channel": "MoSe2", "host": "Al", "guest": "Ti", "share": 0.2, "nitrogen": 0}, "what": "one cell of amorphous Al₀.₈Ti₀.₂O₁.₆", "formula": "Al36Ti9O72", "method": "Quenched from the melt with the learned potential PET-MAD, which also gave the vibrations, and relaxed with its cell in r²SCAN (our DFT code). The gap with vibrations is from one snapshot, so its difference from the gap at rest is noisy. A gap is at Γ. It passes over one filled level for every 20 anions, and up to as many empty ones that are spread over fewer than ten atoms. Our DFT code is version 0.2.0, and VASP is version 6.6.1, in our patched build r10. PET-MAD gives forces in two ways, as the gradient of its energy and by a quicker direct prediction, which needn't agree with it. This cell was quenched with the gradient, and the glasses in the method's own check against measurements with the direct forces. The optical permittivity is from r²SCAN in VASP.", "check_against_measurements": {"summary": "This method failed its check, against 20 barriers for holes by photoemission on MoS₂ and WS₂ of one or more layers. A change of insulator was 1.31 eV off (root mean square), where 0.5 was allowed and predicting no change gives 1.28. The values were 1.0 eV off, and the worst, one each of TiO₂ and ZnO, 2.5 eV. Three changes of channel on silica were 0.95 eV off, against 0.57. Six conduction edges by internal photoemission were from 0.4 eV too low to 1.4 eV too high. These figures are from before hydrogen was tethered to the anions in the melt. The channel's gap, which the barrier for electrons subtracts, is unchecked, as are the density, the permittivity and the bonds.", "properties": {}}, "caveats": ["By our own rule, a cell is partly crystallised if its cations' strongest Bragg peak is over half a perfect crystal's. Glassy ones have 0.15 to 0.4 of it, and some lie between.", "The hybrid's gaps of these glasses can miss those of real films by about 2 eV either way. Silica's is 9.9 eV against a measured 8.9 (Afanas'ev and Stesmans, 2000)."], "quench_ps": 14.1, "partly_crystallised": false, "density_g_cm3": 3.213, "optical_permittivity_zz": 3.189, "gap_ev": {"r2scan": 3.706, "hse06": 5.046, "dielectric_dependent_pbe0": 6.501, "dielectric_dependent_pbe0_with_vibrations": 5.866}, "cations": {"Al": {"anions_around": 4.667, "median_bond_angstrom": 1.815}, "Ti": {"anions_around": 5.444, "median_bond_angstrom": 1.941}}, "largest_force_left_ev_angstrom": 0.025, "structure_from_learned_potential": {"lattice_angstrom": [[10.984, 0.0, 0.0], [0.0, 10.984, 0.0], [0.0, 0.0, 10.984]], "sites_fractional": [["O", 0.8699, 0.729, 0.0343], ["Al", 0.922, 0.599, 0.9571], ["O", 0.7153, 0.6336, 0.4273], ["O", 0.6731, 0.988, 0.8261], ["Al", 0.1394, 0.6449, 0.3299], ["O", 0.1653, 0.3383, 0.0465], ["Ti", 0.8981, 0.2977, 0.315], ["Ti", 0.9486, 0.8698, 0.038], ["Al", 0.6002, 0.6701, 0.5383], ["O", 0.418, 0.276, 0.6425], ["O", 0.2007, 0.9608, 0.7622], ["Al", 0.6782, 0.3953, 0.4247], ["O", 0.3411, 0.968, 0.2365], ["Al", 0.2395, 0.8714, 0.1523], ["O", 0.1879, 0.5237, 0.2371], ["O", 0.1926, 0.3779, 0.4683], ["Al", 0.4843, 0.4368, 0.9482], ["Al", 0.6762, 0.6888, 0.0129], ["O", 0.0251, 0.5108, 0.0371], ["Ti", 0.1554, 0.9595, 0.5703], ["O", 0.0136, 0.8615, 0.8718], ["O", 0.2478, 0.1055, 0.9696], ["O", 0.2355, 0.6386, 0.4571], ["O", 0.1224, 0.9286, 0.0549], ["O", 0.4897, 0.6248, 0.4272], ["Al", 0.7093, 0.1958, 0.5733], ["O", 0.5221, 0.6192, 0.97], ["O", 0.8515, 0.903, 0.7041], ["Al", 0.9964, 0.5257, 0.7005], ["O", 0.709, 0.7142, 0.8447], ["O", 0.6383, 0.8226, 0.592], ["Al", 0.0586, 0.3645, 0.5469], ["O", 0.5946, 0.3881, 0.0696], ["O", 0.0127, 0.1718, 0.082], ["O", 0.9059, 0.3081, 0.9339], ["O", 0.5976, 0.4556, 0.2993], ["O", 0.0872, 0.8009, 0.6219], ["Al", 0.3564, 0.5251, 0.4508], ["Al", 0.4763, 0.3875, 0.2118], ["O", 0.3669, 0.4105, 0.3313], ["O", 0.032, 0.0654, 0.6178], ["Ti", 0.4983, 0.4241, 0.6834], ["Al", 0.9567, 0.0884, 0.4633], ["Al", 0.6715, 0.0026, 0.9845], ["O", 0.1576, 0.5711, 0.6902], ["Al", 0.2053, 0.3569, 0.313], ["Al", 0.7284, 0.4647, 0.1076], ["Ti", 0.1115, 0.0021, 0.8887], ["O", 0.9837, 0.6747, 0.3622], ["O", 0.1481, 0.7868, 0.254], ["O", 0.814, 0.0559, 0.5432], ["O", 0.0341, 0.3598, 0.7088], ["Al", 0.1745, 0.1842, 0.0943], ["O", 0.3665, 0.8169, 0.0626], ["O", 0.4818, 0.8325, 0.8294], ["Al", 0.8831, 0.1508, 0.9821], ["Al", 0.8766, 0.6018, 0.4645], ["O", 0.4028, 0.0464, 0.7571], ["O", 0.0577, 0.9576, 0.4211], ["O", 0.5126, 0.0505, 0.019], ["O", 0.5183, 0.2281, 0.2018], ["Al", 0.7036, 0.5452, 0.796], ["Al", 0.3162, 0.0884, 0.3427], ["O", 0.2561, 0.6125, 0.9599], ["Al", 0.8038, 0.9812, 0.279], ["Al", 0.5861, 0.1449, 0.3199], ["O", 0.6978, 0.2327, 0.3975], ["O", 0.8372, 0.473, 0.7396], ["O", 0.8315, 0.8729, 0.3968], ["O", 0.538, 0.7734, 0.2531], ["Ti", 0.429, 0.1261, 0.5956], ["O", 0.6467, 0.0113, 0.2494], ["Ti", 0.6383, 0.8446, 0.7672], ["O", 0.5862, 0.1012, 0.6019], ["Al", 0.89, 0.0629, 0.7033], ["Al", 0.4015, 0.1142, 0.9082], ["O", 0.2623, 0.0711, 0.4979], ["O", 0.6068, 0.5816, 0.6671], ["O", 0.0447, 0.3421, 0.2553], ["O", 0.9852, 0.5102, 0.5408], ["O", 0.2374, 0.1984, 0.2481], ["Al", 0.7953, 0.8645, 0.5522], ["O", 0.457, 0.125, 0.4085], ["Al", 0.2695, 0.5661, 0.7994], ["Al", 0.3502, 0.8847, 0.7402], ["O", 0.8381, 0.9869, 0.0097], ["Al", 0.9911, 0.8353, 0.3338], ["O", 0.8671, 0.7153, 0.5892], ["Al", 0.9595, 0.7815, 0.7247], ["O", 0.972, 0.0944, 0.8475], ["O", 0.718, 0.1619, 0.0123], ["O", 0.3861, 0.5165, 0.6062], ["O", 0.971, 0.6429, 0.8114], ["Al", 0.2196, 0.7056, 0.6091], ["O", 0.3789, 0.4462, 0.0906], ["O", 0.8404, 0.3613, 0.1573], ["Al", 0.4005, 0.7192, 0.9336], ["O", 0.632, 0.8492, 0.0464], ["O", 0.7704, 0.5361, 0.9641], ["O", 0.8303, 0.4357, 0.392], ["O", 0.973, 0.2506, 0.4719], ["Ti", 0.5059, 0.8931, 0.1595], ["O", 0.3074, 0.8513, 0.5869], ["O", 0.5996, 0.4244, 0.8269], ["Al", 0.6063, 0.6269, 0.3021], ["O", 0.8863, 0.1163, 0.3121], ["O", 0.378, 0.4572, 0.8254], ["Al", 0.8903, 0.3266, 0.7773], ["O", 0.6894, 0.6139, 0.1616], ["O", 0.8101, 0.2083, 0.7064], ["O", 0.6372, 0.3569, 0.5746], ["Al", 0.5729, 0.2201, 0.0472], ["O", 0.3082, 0.7227, 0.7766], ["Ti", 0.216, 0.4961, 0.0735], ["Al", 0.9915, 0.3512, 0.0735], ["O", 0.9245, 0.9006, 0.2037], ["O", 0.4591, 0.2594, 0.9395]]}, "structure_after_r2scan": {"lattice_angstrom": [[10.827, 0.047, -0.08], [0.047, 11.079, -0.101], [-0.08, -0.101, 11.007]], "sites_fractional": [["O", 0.8702, 0.7282, 0.0358], ["Al", 0.923, 0.5992, 0.9562], ["O", 0.7134, 0.6368, 0.4297], ["O", 0.6778, 0.9814, 0.8271], ["Al", 0.1381, 0.6466, 0.3274], ["O", 0.17, 0.3361, 0.0548], ["Ti", 0.8992, 0.2965, 0.3145], ["Ti", 0.9482, 0.8701, 0.0431], ["Al", 0.5907, 0.6619, 0.5391], ["O", 0.4131, 0.2766, 0.6427], ["O", 0.2003, 0.9575, 0.767], ["Al", 0.6749, 0.394, 0.4212], ["O", 0.3411, 0.9664, 0.2404], ["Al", 0.2384, 0.8709, 0.1554], ["O", 0.1892, 0.5271, 0.2342], ["O", 0.2027, 0.3913, 0.4647], ["Al", 0.4834, 0.4354, 0.9456], ["Al", 0.6792, 0.6902, 0.0155], ["O", 0.0266, 0.5084, 0.0347], ["Ti", 0.1555, 0.9575, 0.5719], ["O", 0.0112, 0.8604, 0.8753], ["O", 0.2473, 0.1032, 0.9707], ["O", 0.2328, 0.6399, 0.4561], ["O", 0.1203, 0.9312, 0.0598], ["O", 0.4842, 0.6157, 0.4234], ["Al", 0.7099, 0.2019, 0.5736], ["O", 0.5238, 0.6211, 0.9684], ["O", 0.8544, 0.9039, 0.6896], ["Al", 0.9923, 0.53, 0.6968], ["O", 0.7105, 0.7138, 0.846], ["O", 0.6329, 0.8129, 0.5932], ["Al", 0.0704, 0.3685, 0.5477], ["O", 0.5959, 0.3868, 0.0659], ["O", 0.0126, 0.1727, 0.0824], ["O", 0.91, 0.3072, 0.9335], ["O", 0.6004, 0.4566, 0.2932], ["O", 0.0871, 0.8027, 0.6224], ["Al", 0.3451, 0.5149, 0.4495], ["Al", 0.4776, 0.3885, 0.2057], ["O", 0.3683, 0.4058, 0.3239], ["O", 0.0374, 0.0694, 0.6188], ["Ti", 0.4945, 0.4241, 0.6827], ["Al", 0.9634, 0.0947, 0.4635], ["Al", 0.6714, 0.0014, 0.9853], ["O", 0.1556, 0.5746, 0.6866], ["Al", 0.2069, 0.3544, 0.3087], ["Al", 0.7284, 0.4665, 0.1082], ["Ti", 0.1094, 0.0003, 0.8916], ["O", 0.9804, 0.6747, 0.3623], ["O", 0.1446, 0.7864, 0.2529], ["O", 0.82, 0.0789, 0.5388], ["O", 0.0393, 0.3636, 0.7074], ["Al", 0.1756, 0.1818, 0.0957], ["O", 0.3656, 0.8174, 0.065], ["O", 0.4814, 0.8347, 0.8352], ["Al", 0.8831, 0.1515, 0.9791], ["Al", 0.8766, 0.5937, 0.4612], ["O", 0.4035, 0.0461, 0.7552], ["O", 0.059, 0.9574, 0.4219], ["O", 0.5124, 0.0522, 0.0159], ["O", 0.5169, 0.2297, 0.1963], ["Al", 0.7018, 0.5444, 0.7986], ["Al", 0.3142, 0.0862, 0.3467], ["O", 0.2528, 0.6146, 0.96], ["Al", 0.8012, 0.9835, 0.2886], ["Al", 0.5821, 0.149, 0.3165], ["O", 0.697, 0.2357, 0.3916], ["O", 0.8386, 0.4738, 0.7423], ["O", 0.8301, 0.8756, 0.4057], ["O", 0.5379, 0.7741, 0.2577], ["Ti", 0.43, 0.1267, 0.5963], ["O", 0.643, 0.012, 0.2519], ["Ti", 0.6364, 0.8406, 0.7683], ["O", 0.5894, 0.1037, 0.6028], ["Al", 0.8877, 0.0657, 0.6956], ["Al", 0.3996, 0.1143, 0.9057], ["O", 0.2652, 0.0673, 0.501], ["O", 0.6044, 0.5795, 0.6693], ["O", 0.0455, 0.3465, 0.254], ["O", 0.9872, 0.5057, 0.5377], ["O", 0.2345, 0.194, 0.2519], ["Al", 0.792, 0.8366, 0.5523], ["O", 0.4561, 0.1312, 0.4084], ["Al", 0.2659, 0.5689, 0.8], ["Al", 0.351, 0.8849, 0.7422], ["O", 0.8402, 0.9875, 0.0111], ["Al", 0.9882, 0.8344, 0.3364], ["O", 0.8705, 0.7007, 0.5951], ["Al", 0.9622, 0.783, 0.7286], ["O", 0.9694, 0.0904, 0.8452], ["O", 0.7186, 0.1614, 0.0099], ["O", 0.3839, 0.5186, 0.6045], ["O", 0.973, 0.6446, 0.8136], ["Al", 0.2211, 0.705, 0.6082], ["O", 0.3813, 0.4514, 0.0863], ["O", 0.8416, 0.363, 0.1577], ["Al", 0.3991, 0.7201, 0.9354], ["O", 0.6331, 0.8502, 0.0505], ["O", 0.7701, 0.5368, 0.9653], ["O", 0.8288, 0.4348, 0.3927], ["O", 0.9914, 0.254, 0.4649], ["Ti", 0.5076, 0.8921, 0.1645], ["O", 0.3096, 0.8484, 0.589], ["O", 0.599, 0.4231, 0.8255], ["Al", 0.6036, 0.6265, 0.3019], ["O", 0.8889, 0.1178, 0.312], ["O", 0.3747, 0.4583, 0.8232], ["Al", 0.8961, 0.3289, 0.778], ["O", 0.6896, 0.6153, 0.163], ["O", 0.8089, 0.2132, 0.7116], ["O", 0.6346, 0.3581, 0.5704], ["Al", 0.5725, 0.2203, 0.043], ["O", 0.3092, 0.7223, 0.7779], ["Ti", 0.2149, 0.4977, 0.0716], ["Al", 0.9933, 0.3508, 0.0754], ["O", 0.9161, 0.8984, 0.2089], ["O", 0.4564, 0.2593, 0.9352]]}, "run_times": ["r²SCAN and HSE06 on the channel in our DFT code, 2 runs (3 to 12 atoms): 10 to 58 s each on 16 vCPUs (AMD EPYC).", "melt and quench of the film with PET-MAD, 16 runs (155 atoms): 1,010 to 2,825 s each on 4 vCPUs (AMD EPYC, Intel Xeon).", "relaxation of the sheet on the film with PET-MAD and D3, 16 runs (191 atoms): 685 to 983 s each on 4 vCPUs (AMD EPYC).", "r²SCAN+rVV10 relaxation of the stack in our DFT code, 16 runs (191 atoms): 87 to 249 s each on 16 vCPUs (AMD EPYC, Intel Xeon).", "melt, quench and vibrations of the glass with PET-MAD, on its energy's gradient, 6 runs (117 atoms): 2,584 to 2,956 s each on 4 vCPUs (Intel Xeon).", "r²SCAN relaxation of the glass in our DFT code, 6 runs (117 atoms): 108 to 408 s each on 16 vCPUs (AMD EPYC, Intel Xeon).", "levels of the glass in our DFT code, once with HSE06 and twice with dielectric-dependent PBE0, 6 runs (117 atoms): 160 to 321 s each on 16 vCPUs (AMD EPYC, Intel Xeon)."]}